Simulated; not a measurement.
{"formula": "Rb3Ge2Br5Cl2", "space_group": "I4/mmm", "property": "spin–orbit splittings at the band edges", "method": {"name": "r²SCAN with spin–orbit coupling", "program": "dft", "known_error": "In our tests on 11 semiconductors with no atom heavier than tellurium, r²SCAN's split-off energies were typically 5% under the measured ones (in Carrier and Wei, arXiv:cond-mat/0403409), while its gaps are usually too narrow, and its spin splittings have had only one test against measurement (Sakano et al., arXiv:1205.3005)."}, "notes": ["The bands, and so the gap, were made self-consistent with spin–orbit coupling, with no atom moved.", "The crystal has an inversion, which with time reversal keeps every level twofold, so no band's spins are split.", "Coordinates of k are in the reciprocal axes of the conventional cell."], "caution": "The crystal's structure or ground state is in some doubt; see the notes after the results.", "structure": {"cell": {"a": 5.436, "c": 27.113}, "sites": [["Rb", "2a", 0, 0, 0], ["Rb", "4e", 0, 0, 0.1833], ["Ge", "4e", 0, 0, 0.3956], ["Br", "2b", 0, 0, 0.5], ["Br", "8g", 0, 0.5, 0.1007], ["Cl", "4e", 0, 0, 0.3015]], "relaxed_in": "r²SCAN+rVV10", "starting_structure": "a calculated one from the Alexandria database"}, "values": {"r²SCAN_gap_without_the_coupling_eV": 0.99, "r²SCAN_gap_with_the_coupling_eV": 0.92, "valence_top_at": "zone-boundary point k = (0.5, 0.5, 0)", "conduction_bottom_at": "zone-boundary point k = (0.5, 0.5, 0)", "valence_spin_splitting_meV": 0, "valence_spin_splitting_coefficient_α_eV_Å": 0, "conduction_spin_splitting_meV": 0, "conduction_spin_splitting_coefficient_α_eV_Å": 0}, "ground_state": {"method": "r²SCAN+rVV10", "program": "dft", "energy_above_hull_meV_per_atom": 45, "magnetic_order": "none"}, "notes_on_the_results": {"notes": ["Without the coupling, neither edge is a threefold level that lies clear of the other bands, so no split-off energy is given.", "The remaining notes are on the crystal's structure and ground state.", "At its size, the gap in r²SCAN+rVV10 is typically 20 to 40% too narrow, by our tests, and can be under half the real one."]}, "run_times": {"this_property": ["r²SCAN single point, 2 runs (12 atoms): 8 s (25 k-points) and 16 s (100 k-points) on 4 vCPUs (Intel Xeon).", "r²SCAN single point with band energies, 6 runs (12 atoms, 25 k-points): from 8 s (bands at 7 k-points) to 19 s (bands at 29 k-points) on 4 vCPUs (Intel Xeon), summing to 72 s.", "r²SCAN+SOC single point with band energies (12 atoms, 25 k-points, with a search for the band edges over many further k-points): 8 s on 16 vCPUs (Intel Xeon).", "Together these used 8.5 vCPU-minutes."]}}